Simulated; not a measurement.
{"formula": "CaPd4Zn2", "space_group": "Fmmm", "property": "electric field gradients and quadrupole couplings", "method": {"name": "r²SCAN", "program": "our DFT code", "known_error": "In our tests on 74 crystals, 83 quadrupole couplings of various elements lay typically 10% from the measured ones, and within 25% four times in five, though small ones can be far off."}, "notes": ["The gradients are for atoms at rest. Vzz is the tensor's principal value of largest size. A coupling is the size of eQVzz/h, for the isotope's tabulated quadrupole moment Q (Stone, IAEA, INDC(NDS)-0833, 2021). A site's number counts its element's sites in the structure's order."], "caution": "Some of these results are doubtful; see the notes after them.", "structure": {"cell": {"a": 5.396, "b": 8.685, "c": 9.888}, "sites": [["Ca", "4a", 0, 0, 0], ["Pd", "8f", 0.25, 0.25, 0.25], ["Pd", "8h", 0, 0.3164, 0], ["Zn", "8i", 0, 0, 0.3047]], "relaxed_in": "r²SCAN", "starting_structure": "a calculated one from the Alexandria database"}, "values": {"sites": {"Ca": {"Vzz_1e21_V_per_m2": 2.01, "asymmetry": 0.79, "isotope": "43Ca", "quadrupole_coupling_size_MHz": 1.99, "highest_NQR_line_MHz": 0.398}, "Pd1": {"Vzz_1e21_V_per_m2": 6.33, "asymmetry": 0.91, "isotope": "105Pd", "quadrupole_coupling_size_MHz": 101, "highest_NQR_line_MHz": 27.1}, "Pd2": {"Vzz_1e21_V_per_m2": 8.07, "asymmetry": 0.51, "isotope": "105Pd", "quadrupole_coupling_size_MHz": 129, "highest_NQR_line_MHz": 36.9}, "Zn": {"Vzz_1e21_V_per_m2": -5.83, "asymmetry": 0.03, "Vzz_axis": "along b", "isotope": "67Zn", "quadrupole_coupling_size_MHz": 17.2, "highest_NQR_line_MHz": 5.15}}}, "ground_state": {"method": "r²SCAN", "program": "our DFT code", "energy_above_hull_meV_per_atom": 98, "magnetic_order": "none"}, "notes_on_the_results": {"notes": ["The gradient at Pd1 and Pd2 is what is left of large parts that cancel. In our repeats of gradients over 0.3 × 10²¹ V/m² that passed our other checks, our DFT code's and VASP's sizes differed by over a quarter at 3 of 36 sites of Pd and 12 of 55 of Pt.", "At Ca, Pd1 and Pd2, a coarser mesh of k-points may change the gradient by up to a quarter, or by 0.04 × 10²¹ V/m² where it is small.", "Where the asymmetry is near 1, Vzz's sign and axis say little."]}, "run_times": {"this_property": ["Our DFT code, r²SCAN single point with electric field gradients, 2 runs (7 atoms): 13 s (1,920 k-points) and 19 s (16×16×16 k-mesh) on 16 vCPUs (AMD EPYC)."]}}